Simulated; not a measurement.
{"formula": "RbY(SeO4)2", "space_group": "P-3", "property": "relaxed structure and formation energy", "method": {"name": "r²SCAN", "program": "dft", "known_error": "On oxides and halides in our tests, it missed measured formation enthalpies by 0.07 eV per atom and volumes by 1% on average. Its competing phases and elements may have used any of our builds. Put on one zero, their energies agreed within 0.13 meV per atom in nine of ten, but about one magnetic run in fifty ended in another state."}, "notes": ["A learned potential took the relaxation's first steps, and DFT finished it. No distortion of lower symmetry was looked for, except any that an order of spins or orbitals brings, so the crystal may be unstable against one.", "The hull is built from a list of measured and predicted phases of these elements, in the same method. Most of those were relaxed by a learned potential and then loosely by DFT, which in a few left the potential's cell as it was.", "In our tests the cohesive energies of 22 transition metals missed by 0.4 eV per atom on average, and a compound carries its elements' errors in proportion.", "A label such as O1 counts that element's sites, in the structure's order.", "The formation energy is relative to bcc Rb, hcp Y (ferromagnetic in r²SCAN, unlike the real metal; the moments lower that metal by about 40 meV per Y atom), trigonal Se and O₂ molecules.", "The gap in r²SCAN is typically 20 to 30% too narrow, by our tests."], "values": {"formation_energy_eV_per_atom": -1.69, "energy_above_hull_meV_per_atom": 14, "cohesive_energy_eV_per_atom": 4.41, "band_gap_eV": 4.93, "gap_is_direct": true, "least_direct_gap_eV": 4.93, "density_g_per_cm3": 3.58, "volume_Å3_per_atom": 17.81, "magnetic_order": "none", "dimensions_of_bonding": 3, "is_polar": false, "nearest_neighbours_Å": {"Se–O": 1.61, "Y–O": 2.24, "Rb–O": 3.18}, "neighbours": {"Rb": "12 O (6 at 3.18 and 6 at 3.34 Å) [distorted RbO₁₂ cuboctahedron]", "Y": "6 O at 2.24 Å [YO₆ octahedron, angles 86 to 94°]", "Se": "4 O (1 at 1.61 and 3 at 1.65 Å) [SeO₄ tetrahedron]", "O1": "1 Se at 1.61 Å and 3 Rb at 3.18 Å", "O2": "1 Se at 1.65 Å, 1 Y at 2.24 Å and 1 Rb at 3.34 Å"}, "lowest_mixture_of_other_formulas": [{"formula": "Y2(SeO4)3", "space_group": "Pbcn", "share_of_atoms": 0.708, "formation_energy_eV_per_atom": -1.723, "structure_is_from": "the Materials Project"}, {"formula": "Rb2SeO4", "space_group": "Pnma", "share_of_atoms": 0.292, "formation_energy_eV_per_atom": -1.547, "structure_is_from": "the Materials Project"}], "energy_above_that_mixture_meV_per_atom": -19}, "structure": {"cell": {"a": 5.402, "c": 8.456}, "sites": [["Rb", "1a", 0, 0, 0], ["Y", "1b", 0, 0, 0.5], ["Se", "2d", "1/3", "2/3", 0.2669], ["O", "2d", "1/3", "2/3", 0.0761], ["O", "6g", 0.078, 0.3575, 0.3358]], "relaxed_in": "r²SCAN", "before_relaxation": {"source": "a calculated one from the Alexandria database", "space_group": "P-3", "cell": {"a": 5.513, "c": 8.732}, "sites": [["Rb", "1a", 0, 0, 0], ["Y", "1b", 0, 0, 0.5], ["Se", "2d", "1/3", "2/3", 0.2727], ["O", "2d", "1/3", "2/3", 0.0845], ["O", "6g", 0.0838, 0.3552, 0.3395]]}}, "notes_on_the_results": {"notes": ["Through its 6 O, Y shares corners with 6 Se. Through its 4 O, Se shares corners with 3 Y. That count leaves out Rb.", "The crystal lies 14 meV per atom above another structure of this formula, one built by analogy with a form of RbLuS₂O₈, in space group P2/c. That structure has a formation energy of −1.704 eV per atom and 15.6 Å³ per atom, and is listed with 24 atoms in its primitive cell. On its own mesh of k-points, that structure's gap is 4.7 eV in r²SCAN.", "The relaxed crystal is itself among the listed phases, one from Alexandria.", "No moments survive from a start with parallel spins.", "The band gap is direct, at Γ."]}, "run_times": {"relaxation_and_ground_state": ["The learned potential PET-MAD, first guess at the structure, which DFT may not use (12 atoms): 9 s on 4 vCPUs (Intel Xeon).", "r²SCAN single point, 2 runs (12 atoms): 9 s (192 k-points) and 14 s (48 k-points, spin-polarised) on 4 vCPUs (Intel Xeon).", "r²SCAN relaxation (12 atoms, 48 k-points, 7 steps): 18 s on 4 vCPUs (Intel Xeon).", "r²SCAN single point with band energies, 2 runs (12 atoms, 48 k-points): 5 s (bands at 32 k-points) and 10 s (bands at 52 k-points) on 4 vCPUs (AMD EPYC).", "Together these used 4.3 vCPU-minutes."]}}